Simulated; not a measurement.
{"formula": "Na3Ga(HPO4)(PO4)(OH)", "space_group": "C2/m", "property": "dielectric response", "method": {"name": "r²SCAN perturbation theory, at 0 K", "program": "dft", "known_error": "In our tests against measurements, in r²SCAN, electronic permittivities of main-group and closed-shell compounds were typically 4% too high (65 crystals), but no tested crystal was molecular or hydrogen-bonded."}, "notes": ["Harmonic stretches of bonds to H lie several per cent above the real ones.", "The indices and the reflectance, at normal incidence, hold well below the gap and above the vibrations, and the polarisability is by Clausius and Mossotti's relation. A single permittivity is a mean over directions, and the single index and the reflectance follow from the mean electronic permittivity. The principal indices are listed lowest first, and the birefringence is their spread.", "Tensors have x along a and y in the plane of a and b, and a Born tensor is that of the atom at its site's listed position, with a row for each direction of the field. An element's sites are numbered in the structure's order.", "The listed frequencies are harmonic, at Γ and transverse, with each degenerate set given once. Stability away from Γ wasn't calculated.", "The remaining notes are on the crystal's structure and ground state.", "The gap in r²SCAN is typically 20 to 30% too narrow, by our tests."], "caution": "Some of these results are doubtful; see the notes after them.", "structure": {"cell": {"a": 15.384, "b": 7.151, "c": 7.031, "beta": 96.48}, "sites": [["Na", "4e", 0.25, 0.25, 0], ["Na", "4h", 0, 0.2358, 0.5], ["Na", "4i", 0.3873, 0, 0.789], ["Ga", "4f", 0.25, 0.25, 0.5], ["H", "4i", 0.0588, 0, 0.893], ["H", "4i", 0.189, 0, 0.6827], ["P", "4i", 0.1188, 0, 0.2015], ["P", "4i", 0.3799, 0, 0.2743], ["O", "4i", 0.0269, 0, 0.2605], ["O", "4i", 0.117, 0, 0.974], ["O", "4i", 0.2411, 0, 0.6179], ["O", "4i", 0.3332, 0, 0.072], ["O", "4i", 0.4786, 0, 0.2829], ["O", "8j", 0.147, 0.3227, 0.6148], ["O", "8j", 0.17, 0.178, 0.2648]], "relaxed_in": "r²SCAN", "starting_structure": "a calculated one from the Materials Project"}, "values": {"static_permittivity": null, "electronic_permittivity": 2.41, "ionic_permittivity": null, "refractive_index": 1.55, "principal_refractive_indices": [1.539, 1.546, 1.571], "birefringence": 0.033, "reflectance_below_the_gap": 0.047, "electronic_polarisability_Å3_per_formula_unit": 14.7, "static_permittivity_tensor": null, "electronic_permittivity_tensor": [[2.45, 0, 0.04], [0, 2.39, 0], [0.04, 0, 2.39]], "born_charges_e": [{"site": "Na1", "mean": 1.07, "tensor": [[1.02, 0.04, -0.05], [0.04, 1.03, -0.13], [-0.01, -0.19, 1.16]]}, {"site": "Na2", "mean": 1.06, "tensor": [[1.13, 0, 0.05], [0, 1.05, 0], [0.01, 0, 1.01]]}, {"site": "Na3", "mean": 1.11, "tensor": [[1.09, 0, -0.02], [0, 1.1, 0], [-0.03, 0, 1.14]]}, {"site": "Ga", "mean": 3.21, "tensor": [[3.1, 0.04, 0.18], [-0.12, 3.48, 0.52], [-0.06, 0.27, 3.05]]}, {"site": "H1", "mean": 0.84, "tensor": [[1.26, 0, 0.75], [0, 0.31, 0], [0.79, 0, 0.95]]}, {"site": "H2", "mean": 0.43, "tensor": [[0.32, 0, -0.02], [0, 0.49, 0], [-0.05, 0, 0.46]]}, {"site": "P1", "mean": 3.28, "tensor": [[3.48, 0, 0.18], [0, 3.23, 0], [0.49, 0, 3.14]]}, {"site": "P2", "mean": 3.22, "tensor": [[3.33, 0, -0.24], [0, 3.21, 0], [0.03, 0, 3.14]]}, {"site": "O1", "mean": -1.59, "tensor": [[-2.38, 0, -0.04], [0, -1.03, 0], [-0.23, 0, -1.36]]}, {"site": "O2", "mean": -1.53, "tensor": [[-1.39, 0, -0.46], [0, -0.85, 0], [-0.38, 0, -2.34]]}, {"site": "O3", "mean": -1.41, "tensor": [[-1.0, 0, 0], [0, -1.96, 0], [0.07, 0, -1.28]]}, {"site": "O4", "mean": -1.5, "tensor": [[-1.26, 0, -0.19], [0, -1.14, 0], [-0.33, 0, -2.09]]}, {"site": "O5", "mean": -1.52, "tensor": [[-2.31, 0, -0.07], [0, -1.13, 0], [0.02, 0, -1.12]]}, {"site": "O6", "mean": -1.68, "tensor": [[-1.62, 0.49, 0.37], [0.49, -1.99, -0.6], [0.34, -0.51, -1.44]]}, {"site": "O7", "mean": -1.66, "tensor": [[-1.57, -0.53, -0.4], [-0.48, -1.9, -0.39], [-0.5, -0.48, -1.49]]}], "infrared_active_frequencies_cm-1": [18, 58, 92, 100, 119, 138, 138, 154, 158, 164, 167, 171, 185, 196, 198, 207, 223, 225, 238, 246, 253, 273, 294, 297, 308, 317, 328, 362, 407, 427, 443, 459, 469, 507, 547, 558, 562, 584, 589, 636, 656, 817, 885, 892, 958, 1000, 1024, 1058, 1067, 1099, 1148, 1249, 2950, 3758], "permittivity_that_each_adds": null, "other_optical_frequencies_cm-1": [108, 122, 129, 145, 151, 165, 170, 172, 199, 199, 221, 223, 227, 232, 237, 259, 274, 292, 313, 352, 406, 434, 451, 462, 483, 522, 549, 560, 569, 592, 620, 651, 780, 898, 911, 953, 979, 988, 1074, 1092, 1116, 1167, 1298, 2886, 3759], "highest_polar_longitudinal_frequency_cm-1": 3761}, "ground_state": {"method": "r²SCAN", "program": "dft", "energy_above_hull_meV_per_atom": 0, "magnetic_order": "none"}, "notes_on_the_results": {"notes": ["The static permittivity is too unsure to count as a result. A polar vibration, at 18 cm⁻¹, is too near zero to tell whether the crystal would distort, since for such a vibration a real frequency under 27 cm⁻¹ can't be told from an imaginary one. As calculated, the static permittivity would be 14.7 along b, and from 4.89 to 10.7 in the plane of a and c, with a mean of 10.1. The polar vibrations' mean frequency, weighted by what each adds and taken over inverse squares, is only roughly 30 cm⁻¹.", "The lowest optical vibration's kinetic energy is 90% Na, and the highest one's 94% H.", "The structure's symmetry forbids piezoelectricity."]}, "run_times": {"this_property": ["r²SCAN DFPT Γ-point phonons, permittivity and Born charges with their ground state (34 atoms, 36 k-points, further k-points of its own for the field's response): 7 s on one H100 GPU."]}}